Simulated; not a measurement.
{"formula": "NbCoNiZn", "space_group": "F-43m", "property": "plasma frequency and Fermi velocity", "method": {"name": "r²SCAN", "program": "The DFT code and BoltzTraP2 26.3.1", "known_error": "In our tests on 28 metals, its plasma frequencies missed the measured ones by 13% in the median and were mostly too high, most of all in the magnets Fe and FeSn, at 1.7 and 2.6 times the measured."}, "notes": ["BoltzTraP2 interpolated the bands from 145 irreducible k-points. The sums over the Fermi surface are at 300 K, without spin–orbit coupling. The plasma frequency is Drude's, unscreened. All electrons are taken to have one mean free path λ, which isn't calculated. Correlations that make electrons heavier are left out.", "These are the figures of the magnetic order that is given, and can change much with that order.", "The remaining notes are on the crystal's structure and ground state.", "r²SCAN puts the magnetic metals Cr, Fe and Co too low in energy beside many of their compounds, so one that has been made can seem unstable, most of all where that element is among its competing phases.", "r²SCAN can give a metal moments that are too large, or that the real one lacks, and can choose the wrong order."], "caution": "The crystal's structure or ground state is in some doubt; see the notes after the results.", "values": {"plasma_frequency_eV": 2.89, "rms_fermi_velocity_1e5_m_per_s": 4.86, "resistivity_times_mean_free_path_1e-16_ohm_m2": 29.4, "spin_polarisation_of_current_percent": 100}, "structure": {"cell": {"a": 5.93}, "sites": [["Nb", "4a", 0, 0, 0], ["Co", "4c", 0.25, 0.25, 0.25], ["Ni", "4d", 0.75, 0.75, 0.75], ["Zn", "4b", 0.5, 0.5, 0.5]], "relaxed_in": "r²SCAN", "starting_structure": "a calculated one from the Alexandria database"}, "ground_state": {"method": "r²SCAN", "program": "dft", "energy_above_hull_meV_per_atom": 5, "magnetic_order": "ferromagnetic"}, "notes_on_the_results": {"notes": ["The mean plasma frequency is 2.88 eV for the majority spin and 0.09 eV for the minority spin, which add in squares. In these sums the two spins have 0.17 and 0.00 states per eV and atom. With one relaxation time, the current's spin polarisation is 100%, in favour of the majority spin.", "The remaining notes are on the crystal's structure and ground state.", "The crystal's relaxation moved far from the starting structure.", "The crystal's relaxation began in space group I-4m2 with 4 atoms in the primitive cell, and ended within 0.03 Å of the higher symmetry of space group F-43m."]}, "run_times": {"this_property": ["r²SCAN single point with band energies, 3 runs (4 atoms, 16×16×16 k-mesh, spin-polarised): from 21 s (bands at 56 k-points) to 33 s (bands at 320 k-points) on 4 vCPUs (AMD EPYC), summing to 77 s.", "BoltzTraP2, band interpolation and Boltzmann transport, 2 runs (4 atoms, 8 bands): 11 s (145 irreducible k-points) and 12 s (56 irreducible k-points) on 4 vCPUs (AMD EPYC).", "Together these used 6.7 vCPU-minutes."]}}